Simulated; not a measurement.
{"material": "amorphous SiO₂/largely crystalline HfO₂ with an oxide layer of 75% Tm and 25% In", "family": "dipole layers between amorphous silica and largely crystalline hafnia", "design": {"dopant": "Tm", "codopant": "In", "share": 25}, "added_cations_1e14_per_cm2": {"In": 1.81, "Tm": 5.44}, "method": "Learned potentials made this structure. NEP89 quenched the two films, and PET-MAD relaxed them, and then, with every mass set to 25 u, melted the middle of the stack at 5000 K, held it at 3200 K for 4.5 ps, cooled it to 1400 K in 9 ps and then to 100 K, and relaxed it. r²SCAN in our DFT code at 500 eV (PAW, Γ point, dipole correction) then relaxed it for up to 12 steps, towards 0.12 eV/Å. Atoms tagged 0 stayed where the potentials put them, and those tagged 2 moved as one body. The undoped stacks' and crystalline oxides' values were calculated beforehand in our DFT code, with the same PAW files. A threshold shift is the vacuum step of a blank, which is the same stack with a layer of HfO₂, less this stack's. The learned potential is poor for open 4f shells, so it melted Lu in place of Tm, and only the DFT relaxation tells the two apart. There Tm is trivalent, with its 4f electrons held in the core, so their levels are left out of the gap.", "check_against_measurements": "This method missed its check: for six elements, differences between mean shifts were 0.32 V off, where 0.25 was allowed and predicting no change gives 0.44. That supports a large change's direction, and not its size. The other quantities are unchecked. No measured shift was compared for In. No measured shift was compared for Tm.", "limits": "There is no silicon channel, gate metal or fixed charge, and the layer was put at the interface by hand. The potentials have no explicit long-range electrostatics. PET-MAD's energies favour large dipoles more than r²SCAN's do, so it probably exaggerates differences between layers. The slab's free faces can set its gap. The melt's height is fixed by an assumed volume for each oxide, which the added thickness mostly repeats.", "note": "This is one small glass. Its step scatters from glass to glass by 0.6 to 1.2 V, depending on the layer, so only the mean of many is a prediction. A state's shares are as our DFT code divides it among the atoms, and another division would give other shares.", "caution": "Some of these results are doubtful; see the notes after them.", "zero_of_the_shifts": "The blank only adds HfO₂ to HfO₂, which should shift nothing, yet its vacuum step lies 0.26 ± 0.05 V from that of the stack with no layer, for an unknown cause. So the zero of these shifts is unsure by about that much, and those from the blank were mostly more negative than the measured ones. This layer's mean shift is negative from the blank and positive from the stack with no layer, so the calculation doesn't show which way it moves a threshold.", "threshold_shift_of_all_cells_V": {"mean": -0.171, "standard_error": 0.075, "cells": 128, "mean_from_the_stack_with_no_layer": 0.094}, "r2SCAN": {"vacuum_step_hafnia_less_silica_eV": -2.331, "slab_gap_eV": 3.938, "highest_filled_state_shares": {"Si": 0.02, "O": 0.96, "Hf": 0.0, "Tm": 0.02, "In": 0.0}, "lowest_empty_state_shares": {"Si": 0.01, "O": 0.5, "Hf": 0.36, "Tm": 0.01, "In": 0.11}, "threshold_shift_V": 0.638, "largest_force_left_eV_per_angstrom": 0.325, "dopants": {"In": {"effective_coordination_number": 4.14, "oxygen_bond_angstrom": 2.099, "share_of_its_oxygens_on_Si": 0.67, "share_of_its_oxygens_on_Hf": 0.56}, "Tm": {"effective_coordination_number": 5.11, "oxygen_bond_angstrom": 2.2, "share_of_its_oxygens_on_Si": 0.62, "share_of_its_oxygens_on_Hf": 0.46}}, "Si_O_Si_bridges": 39, "oxygens_on_one_Si": 19, "O_O_bonds": 0}, "structure_from_the_learned_potentials": {"cell_angstrom": [10.5, 10.5, 29.0], "elements": "Si O O O O O Si O O O O O Si Si O Si O O O Si O O O Si O Si Si Si O O Si Si O Si Si Si O O O Si Si O Si O O Si O O O O O Si O Si O O O O Si O Si O Si O O O O O O O O O O O O O O O Hf Hf O O O O O Hf Hf Hf Hf O O O O O O O Hf O Hf Hf O Hf O Hf Hf O O O O O Hf O O O O O O Hf O O O Hf O O Hf Hf O Hf O O Hf O Hf Hf O Hf O O O O O O Hf Hf O O O O O Tm O O O Tm Tm O O In Tm In O Tm Tm O", "tags": "11011111001111111000010010000111011000100000100000101010101000101110011111122212122121211121221121222221222111211212211212111112221221221112221111111111111111111111", "positions_angstrom": [[10.448, 6.113, 13.354], [6.279, 5.815, 13.491], [5.498, 1.942, 7.734], [3.596, 7.97, 10.117], [4.608, 0.346, 17.716], [5.356, 9.281, 12.004], [2.588, 6.874, 9.4], [10.046, 10.23, 12.007], [8.62, 5.064, 6.634], [3.021, 6.167, 7.94], [1.478, 1.349, 12.152], [6.86, 2.966, 12.959], [3.876, 8.83, 11.512], [5.25, 1.139, 16.358], [3.533, 3.843, 18.166], [6.866, 6.777, 10.147], [2.349, 5.704, 10.456], [2.45, 4.68, 5.731], [6.457, 4.384, 7.963], [3.416, 8.642, 6.195], [3.221, 0.674, 7.374], [8.038, 6.037, 9.23], [1.993, 8.897, 6.991], [6.089, 3.212, 6.912], [7.84, 7.714, 14.004], [8.752, 9.887, 7.256], [2.376, 6.126, 6.425], [6.188, 8.374, 7.746], [5.011, 3.895, 5.908], [3.701, 1.512, 9.824], [2.315, 4.734, 11.744], [3.014, 1.596, 11.377], [9.232, 0.253, 5.956], [8.171, 2.291, 13.594], [3.302, 3.468, 16.532], [0.744, 7.982, 7.518], [3.233, 3.182, 7.726], [9.786, 8.64, 7.428], [1.159, 7.613, 9.052], [7.53, 5.58, 7.75], [8.826, 3.444, 6.535], [0.48, 1.343, 7.574], [0.002, 1.269, 6.014], [3.533, 9.895, 5.165], [2.604, 3.262, 11.18], [3.462, 3.5, 6.127], [7.404, 2.807, 6.064], [4.726, 8.61, 7.128], [8.807, 0.345, 8.575], [3.287, 2.171, 5.22], [5.83, 5.639, 10.63], [3.953, 1.818, 8.276], [9.396, 2.218, 12.507], [2.821, 0.724, 5.768], [3.549, 5.039, 12.789], [9.991, 2.781, 5.607], [3.098, 4.95, 15.934], [9.069, 2.975, 8.077], [7.615, 6.522, 12.9], [6.768, 6.92, 7.328], [9.789, 1.638, 8.634], [0.836, 6.633, 6.587], [10.408, 1.292, 11.681], [7.237, 9.408, 7.082], [2.981, 10.22, 11.49], [10.342, 1.763, 10.129], [0.97, 5.092, 12.579], [3.229, 7.18, 5.514], [1.272, 0.677, 5.253], [8.93, 5.575, 12.986], [6.788, 1.391, 16.685], [6.294, 8.146, 9.371], [6.466, 7.166, 17.882], [8.848, 2.145, 20.164], [8.931, 5.362, 20.109], [10.034, 5.443, 23.786], [1.977, 5.449, 23.825], [7.545, 3.701, 22.017], [6.907, 7.139, 15.725], [0.829, 0.193, 23.406], [3.788, 9.034, 20.181], [10.071, 3.692, 21.829], [1.978, 8.942, 23.826], [6.275, 3.864, 18.125], [4.778, 5.455, 23.767], [9.754, 0.315, 19.696], [3.409, 8.947, 22.291], [10.336, 3.716, 19.569], [10.264, 7.013, 19.76], [0.661, 1.78, 19.307], [4.78, 1.954, 23.769], [2.422, 8.082, 15.477], [10.071, 7.195, 21.829], [4.82, 7.199, 21.809], [1.019, 5.378, 20.076], [9.119, 8.834, 20.222], [8.662, 5.45, 22.313], [8.818, 2.877, 14.941], [8.661, 1.95, 22.313], [0.829, 7.195, 23.408], [7.547, 7.202, 22.018], [6.07, 0.203, 23.401], [4.778, 8.952, 23.765], [7.46, 2.206, 18.376], [0.83, 3.694, 23.408], [2.291, 0.195, 22.008], [4.819, 3.698, 21.813], [3.122, 8.015, 12.745], [0.164, 5.925, 14.958], [3.62, 5.552, 20.076], [6.071, 3.702, 23.4], [8.856, 3.688, 18.084], [7.878, 5.503, 16.344], [7.218, 5.452, 23.83], [3.548, 1.722, 20.02], [2.293, 3.698, 22.011], [10.034, 8.951, 23.785], [3.798, 8.858, 16.608], [4.856, 0.008, 15.24], [1.98, 1.944, 23.825], [6.125, 5.569, 19.912], [6.071, 7.202, 23.398], [7.826, 8.829, 16.292], [6.252, 8.987, 19.574], [2.282, 5.668, 18.429], [7.922, 8.818, 18.274], [8.991, 7.058, 18.235], [3.41, 1.947, 22.294], [7.221, 1.954, 23.835], [7.543, 0.204, 22.019], [4.939, 3.82, 19.66], [7.218, 8.954, 23.831], [3.409, 5.45, 22.293], [5.053, 0.158, 19.796], [2.29, 7.198, 22.006], [8.661, 8.953, 22.312], [9.982, 9.741, 18.033], [6.044, 2.006, 19.811], [2.215, 9.893, 17.341], [4.818, 0.2, 21.812], [10.038, 1.944, 23.782], [10.069, 0.191, 21.826], [7.574, 5.461, 18.436], [4.995, 7.32, 19.621], [2.096, 2.403, 16.563], [1.14, 7.327, 18.34], [3.777, 7.319, 17.992], [7.889, 0.285, 18.844], [4.596, 2.592, 16.032], [3.458, 6.493, 14.378], [0.732, 4.462, 17.808], [0.19, 9.743, 14.77], [7.596, 7.323, 11.499], [8.942, 9.496, 13.72], [9.744, 4.363, 16.05], [7.594, 0.674, 13.736], [4.296, 1.882, 12.405], [5.564, 0.467, 13.175], [1.391, 9.39, 12.98], [2.362, 1.258, 18.252], [0.104, 7.675, 12.95], [0.6, 8.708, 16.575], [5.443, 4.259, 12.152], [4.991, 7.559, 15.447]]}, "structure_after_r2SCAN": {"cell_angstrom": [10.5, 10.5, 29.0], "elements": "Si O O O O O Si O O O O O Si Si O Si O O O Si O O O Si O Si Si Si O O Si Si O Si Si Si O O O Si Si O Si O O Si O O O O O Si O Si O O O O Si O Si O Si O O O O O O O O O O O O O O O Hf Hf O O O O O Hf Hf Hf Hf O O O O O O O Hf O Hf Hf O Hf O Hf Hf O O O O O Hf O O O O O O Hf O O O Hf O O Hf Hf O Hf O O Hf O Hf Hf O Hf O O O O O O Hf Hf O O O O O Tm O O O Tm Tm O O In Tm In O Tm Tm O", "tags": "11011111001111111000010010000111011000100000100000101010101000101110011111122212122121211121221121222221222111211212211212111112221221221112221111111111111111111111", "positions_angstrom": [[10.36, 6.177, 13.147], [6.231, 5.808, 13.419], [5.498, 1.942, 7.734], [3.605, 8.002, 9.966], [4.149, 0.434, 17.294], [5.3, 9.133, 11.954], [2.572, 6.886, 9.356], [10.115, 10.206, 11.571], [8.62, 5.064, 6.634], [3.021, 6.167, 7.94], [1.465, 1.324, 12.157], [6.86, 2.936, 12.788], [3.806, 8.791, 11.401], [4.774, 1.24, 15.947], [3.039, 3.777, 17.841], [6.904, 6.806, 10.131], [2.353, 5.706, 10.405], [2.45, 4.68, 5.731], [6.457, 4.384, 7.963], [3.416, 8.642, 6.195], [3.221, 0.674, 7.374], [8.062, 6.049, 9.226], [1.993, 8.897, 6.991], [6.089, 3.212, 6.912], [7.854, 7.621, 13.994], [8.752, 9.887, 7.256], [2.376, 6.126, 6.425], [6.188, 8.374, 7.746], [5.011, 3.895, 5.908], [3.71, 1.512, 9.816], [2.288, 4.707, 11.646], [2.982, 1.599, 11.332], [9.232, 0.253, 5.956], [8.092, 2.144, 13.445], [2.804, 3.482, 16.21], [0.744, 7.982, 7.518], [3.233, 3.182, 7.726], [9.786, 8.64, 7.428], [1.13, 7.603, 9.053], [7.53, 5.58, 7.75], [8.826, 3.444, 6.535], [0.48, 1.343, 7.574], [0.002, 1.269, 6.014], [3.533, 9.895, 5.165], [2.468, 3.229, 11.094], [3.462, 3.5, 6.127], [7.404, 2.807, 6.064], [4.726, 8.61, 7.128], [8.807, 0.345, 8.575], [3.287, 2.171, 5.22], [5.872, 5.688, 10.638], [3.953, 1.818, 8.276], [9.394, 2.105, 12.453], [2.821, 0.724, 5.768], [3.49, 4.996, 12.721], [9.991, 2.781, 5.607], [2.586, 5.021, 15.771], [9.069, 2.975, 8.077], [7.601, 6.452, 12.883], [6.768, 6.92, 7.328], [9.789, 1.638, 8.634], [0.836, 6.633, 6.587], [10.438, 1.289, 11.564], [7.237, 9.408, 7.082], [3.019, 10.254, 11.466], [10.405, 1.904, 10.077], [0.99, 5.153, 12.547], [3.229, 7.18, 5.514], [1.272, 0.677, 5.253], [8.892, 5.452, 12.934], [6.317, 1.509, 16.203], [6.347, 8.18, 9.376], [5.949, 7.115, 17.498], [8.398, 2.219, 19.725], [8.502, 5.459, 19.68], [9.606, 5.522, 23.343], [1.548, 5.528, 23.382], [7.117, 3.78, 21.574], [6.357, 7.117, 15.352], [0.4, 0.273, 22.963], [3.34, 9.112, 19.742], [9.643, 3.772, 21.386], [1.55, 9.022, 23.382], [5.823, 3.944, 17.694], [4.35, 5.534, 23.324], [9.278, 0.378, 19.227], [2.981, 9.027, 21.848], [9.907, 3.781, 19.15], [9.808, 7.102, 19.302], [0.208, 1.838, 18.893], [4.352, 2.034, 23.326], [2.002, 8.45, 14.909], [9.642, 7.274, 21.386], [4.391, 7.279, 21.366], [0.573, 5.461, 19.636], [8.7, 8.925, 19.793], [8.234, 5.53, 21.87], [8.628, 2.739, 14.834], [8.233, 2.03, 21.87], [0.401, 7.275, 22.965], [7.119, 7.282, 21.575], [5.642, 0.282, 22.958], [4.35, 9.032, 23.322], [7.021, 2.292, 17.89], [0.402, 3.774, 22.965], [1.862, 0.274, 21.564], [4.39, 3.777, 21.37], [2.902, 7.94, 12.469], [0.135, 6.172, 14.757], [3.182, 5.639, 19.614], [5.643, 3.781, 22.957], [8.428, 3.764, 17.674], [7.479, 5.553, 15.987], [6.79, 5.532, 23.387], [3.108, 1.75, 19.635], [1.865, 3.777, 21.568], [9.606, 9.03, 23.342], [3.401, 8.991, 16.182], [4.404, 0.074, 14.853], [1.552, 2.023, 23.382], [5.689, 5.607, 19.544], [5.643, 7.282, 22.954], [6.828, 8.98, 15.954], [5.79, 9.036, 19.134], [1.85, 5.737, 17.976], [7.397, 8.913, 17.804], [8.51, 7.174, 17.789], [2.982, 2.027, 21.85], [6.793, 2.033, 23.392], [7.115, 0.284, 21.576], [4.518, 3.878, 19.241], [6.79, 9.033, 23.388], [2.981, 5.529, 21.85], [4.621, 0.225, 19.371], [1.862, 7.277, 21.563], [8.233, 9.033, 21.869], [9.453, 9.81, 17.537], [5.606, 2.073, 19.334], [1.77, 9.913, 16.985], [4.39, 0.28, 21.369], [9.61, 2.024, 23.339], [9.641, 0.27, 21.383], [7.133, 5.52, 18.047], [4.534, 7.358, 19.168], [1.624, 2.403, 16.144], [0.67, 7.366, 17.865], [3.293, 7.41, 17.551], [7.407, 0.373, 18.404], [4.114, 2.692, 15.63], [2.77, 6.487, 14.142], [0.292, 4.5, 17.398], [-0.353, 9.712, 14.3], [7.662, 7.344, 11.509], [8.692, 9.297, 12.899], [9.359, 4.493, 15.686], [7.486, 0.553, 13.393], [4.262, 1.964, 12.325], [5.451, 0.43, 12.954], [1.296, 9.423, 12.877], [1.898, 1.289, 17.861], [-0.043, 7.656, 12.554], [0.133, 8.754, 16.117], [5.398, 4.232, 12.095], [4.422, 7.483, 15.084]]}, "notes_on_the_results": {"known_limit": "Where our DFT code holds a lanthanide's 4f shell in the core, it uses pslibrary's PAW files with an added f projector. That projector was set by agreement with VASP, so a repeat in VASP isn't wholly independent. "}, "run_times": ["melt and quench of 2 cells with the learned potential PET-MAD, 64 runs (164 atoms): 2,062 to 6,628 s each on 4 vCPUs (AMD EPYC, Intel Xeon).", "r²SCAN relaxation in our DFT code, 128 runs (164 atoms): 166 to 1,168 s each on 16 vCPUs (AMD EPYC, Intel Xeon).", "HSE06 single point in our DFT code, 4 runs (164 atoms): 522 to 1,091 s each on 16 vCPUs (AMD EPYC, Intel Xeon)."]}